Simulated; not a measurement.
{"series": "surface segregation, as the dopant changes (crystal: Si; face: (001)-2×1 in a cell of four dimers; cover: none)", "what_changes": "the dopant", "about": "These values are gathered from the members' own records, and the series may have further members that aren't given here. A pair of members is compared in the methods that have both. The methods disagree on it if two put it in opposite orders, each by more than any stated margin, and it's otherwise too close to tell if one is within that margin. Signs are counted likewise. A percentage is null where the mean size is within the margin. Agreement between methods doesn't show that they're right.", "quantities": [{"quantity": "the segregation energy from a deep layer to the lowest site in the outermost layer of the atoms that it replaces, with any cover left in place, in eV", "methods_and_checks": ["Plane-wave PAW DFT on slabs in the DFT code, with no zero-point terms. The structures were relaxed with r²SCAN+rVV10, and any other method is a single point on those. This sort of step missed our check against measurements. Against 6 measured segregation enthalpies on Si(001) and Ge(001), r²SCAN+rVV10 was off by 0.29 eV on average (53% of their mean size), and too low in 4. On the same structures the error was 0.30 eV (53%) in HSE06-D3(BJ), 0.26 eV (47%) in rev-vdW-DF2, 0.28 eV (51%) in RPBE. Of 9 differences over 0.3 eV between those cases, r²SCAN+rVV10 had the right sign in 8, and was off by 0.39 eV (72%) on average. The references are all one laboratory's, from growth that may not have reached equilibrium, and no compound was checked. RPBE has no dispersion term, so can put a state that dispersion binds, as it does a large adsorbed molecule, far too high. The methods' agreement is therefore also counted without it. "], "members": [{"member": "Al", "note": "Its own record lists a doubt.", "r²SCAN+rVV10": -1.23, "HSE06-D3(BJ)": -1.43, "rev-vdW-DF2": -0.94, "RPBE": -0.88}, {"member": "Bi", "note": "Its own record lists a doubt.", "r²SCAN+rVV10": -2.28, "HSE06-D3(BJ)": -2.12, "rev-vdW-DF2": -2.21, "RPBE": -2.25}, {"member": "Ga", "note": "Its own record lists a doubt.", "r²SCAN+rVV10": -1.14, "HSE06-D3(BJ)": -1.37, "rev-vdW-DF2": -0.92, "RPBE": -0.91}, {"member": "In", "note": "Its own record lists a doubt.", "r²SCAN+rVV10": -1.58, "HSE06-D3(BJ)": -1.71, "rev-vdW-DF2": -1.43, "RPBE": -1.41}, {"member": "N", "note": "Its own record lists a doubt.", "r²SCAN+rVV10": -2.38, "HSE06-D3(BJ)": -2.25, "rev-vdW-DF2": -2.14, "RPBE": -2.14}, {"member": "Pb", "r²SCAN+rVV10": -1.74, "HSE06-D3(BJ)": -1.64, "rev-vdW-DF2": -1.82, "RPBE": -1.91}, {"member": "S", "note": "Its own record lists a doubt. On a finer k-mesh, r²SCAN+rVV10 gives -3.16 eV.", "r²SCAN+rVV10": -3.12, "HSE06-D3(BJ)": -3.33, "rev-vdW-DF2": -2.86, "RPBE": -2.94}, {"member": "Sb", "note": "On a finer k-mesh, r²SCAN+rVV10 gives -1.8 eV.", "r²SCAN+rVV10": -1.76, "HSE06-D3(BJ)": -1.66, "rev-vdW-DF2": -1.58, "RPBE": -1.63}, {"member": "Sn", "r²SCAN+rVV10": -0.98, "HSE06-D3(BJ)": -0.91, "rev-vdW-DF2": -1.07, "RPBE": -1.09}, {"member": "Te", "note": "Its own record lists a doubt.", "r²SCAN+rVV10": -3.47, "HSE06-D3(BJ)": -3.54, "rev-vdW-DF2": -3.26, "RPBE": -3.34}], "agreement": {"margin": 0.03, "all methods but RPBE": {"on_each_member's_sign": {"agree": 10, "disagree": 0}, "on_each_pair's_order": {"agree": 38, "disagree": 5, "too_close_to_tell": 2}}, "all methods": {"on_each_member's_sign": {"agree": 10, "disagree": 0}, "on_each_pair's_order": {"agree": 38, "disagree": 5, "too_close_to_tell": 2}}, "HSE06-D3(BJ) against r²SCAN+rVV10": {"on_each_member's_sign": {"agree": 10, "disagree": 0}, "on_each_pair's_order": {"agree": 42, "disagree": 2, "too_close_to_tell": 1}, "mean_difference": -0.028, "mean_absolute_difference_as_percent_of_the_mean_size": 7.1, "mean_absolute_difference_in_changes_between_members_as_percent_of_their_mean_size": 18.6}, "rev-vdW-DF2 against r²SCAN+rVV10": {"on_each_member's_sign": {"agree": 10, "disagree": 0}, "on_each_pair's_order": {"agree": 40, "disagree": 3, "too_close_to_tell": 2}, "mean_difference": 0.145, "mean_absolute_difference_as_percent_of_the_mean_size": 9.1, "mean_absolute_difference_in_changes_between_members_as_percent_of_their_mean_size": 15.6}, "RPBE against r²SCAN+rVV10": {"on_each_member's_sign": {"agree": 10, "disagree": 0}, "on_each_pair's_order": {"agree": 40, "disagree": 3, "too_close_to_tell": 2}, "mean_difference": 0.118, "mean_absolute_difference_as_percent_of_the_mean_size": 8.8, "mean_absolute_difference_in_changes_between_members_as_percent_of_their_mean_size": 18.8}}}, {"quantity": "the segregation energy from a deep layer to the lowest site in the second outermost layer of the atoms that it replaces, with any cover left in place, in eV", "methods_and_checks": ["Plane-wave PAW DFT on slabs in the DFT code, with no zero-point terms. The structures were relaxed with r²SCAN+rVV10, and any other method is a single point on those. This sort of step missed our check against measurements. Against 6 measured segregation enthalpies on Si(001) and Ge(001), r²SCAN+rVV10 was off by 0.29 eV on average (53% of their mean size), and too low in 4. On the same structures the error was 0.30 eV (53%) in HSE06-D3(BJ), 0.26 eV (47%) in rev-vdW-DF2, 0.28 eV (51%) in RPBE. Of 9 differences over 0.3 eV between those cases, r²SCAN+rVV10 had the right sign in 8, and was off by 0.39 eV (72%) on average. The references are all one laboratory's, from growth that may not have reached equilibrium, and no compound was checked. RPBE has no dispersion term, so can put a state that dispersion binds, as it does a large adsorbed molecule, far too high. The methods' agreement is therefore also counted without it. "], "members": [{"member": "Al", "note": "Its own record lists a doubt.", "r²SCAN+rVV10": -0.7, "HSE06-D3(BJ)": -0.86, "rev-vdW-DF2": -0.49, "RPBE": -0.45}, {"member": "Bi", "note": "Its own record lists a doubt.", "r²SCAN+rVV10": -0.76, "HSE06-D3(BJ)": -0.68, "rev-vdW-DF2": -0.8, "RPBE": -0.81}, {"member": "Ga", "note": "Its own record lists a doubt.", "r²SCAN+rVV10": -0.54, "HSE06-D3(BJ)": -0.72, "rev-vdW-DF2": -0.38, "RPBE": -0.36}, {"member": "In", "note": "Its own record lists a doubt.", "r²SCAN+rVV10": -0.91, "HSE06-D3(BJ)": -1.01, "rev-vdW-DF2": -0.77, "RPBE": -0.77}, {"member": "N", "note": "Its own record lists a doubt. On a finer k-mesh, r²SCAN+rVV10 gives -1.16 eV.", "r²SCAN+rVV10": -1.2, "HSE06-D3(BJ)": -1.07, "rev-vdW-DF2": -1.19, "RPBE": -1.13}, {"member": "Pb", "r²SCAN+rVV10": -0.51, "HSE06-D3(BJ)": -0.34, "rev-vdW-DF2": -0.62, "RPBE": -0.65}, {"member": "S", "note": "Its own record lists a doubt. On a finer k-mesh, r²SCAN+rVV10 gives -1.27 eV.", "r²SCAN+rVV10": -1.23, "HSE06-D3(BJ)": -1.43, "rev-vdW-DF2": -1.02, "RPBE": -1.04}, {"member": "Sb", "note": "On a finer k-mesh, r²SCAN+rVV10 gives -0.58 eV.", "r²SCAN+rVV10": -0.6, "HSE06-D3(BJ)": -0.57, "rev-vdW-DF2": -0.61, "RPBE": -0.61}, {"member": "Sn", "r²SCAN+rVV10": -0.29, "HSE06-D3(BJ)": -0.25, "rev-vdW-DF2": -0.34, "RPBE": -0.33}, {"member": "Te", "note": "Its own record lists a doubt.", "r²SCAN+rVV10": -1.46, "HSE06-D3(BJ)": -1.57, "rev-vdW-DF2": -1.24, "RPBE": -1.3}], "agreement": {"margin": 0.03, "all methods but RPBE": {"on_each_member's_sign": {"agree": 10, "disagree": 0}, "on_each_pair's_order": {"agree": 36, "disagree": 7, "too_close_to_tell": 2}}, "all methods": {"on_each_member's_sign": {"agree": 10, "disagree": 0}, "on_each_pair's_order": {"agree": 35, "disagree": 9, "too_close_to_tell": 1}}, "HSE06-D3(BJ) against r²SCAN+rVV10": {"on_each_member's_sign": {"agree": 10, "disagree": 0}, "on_each_pair's_order": {"agree": 40, "disagree": 3, "too_close_to_tell": 2}, "mean_difference": -0.03, "mean_absolute_difference_as_percent_of_the_mean_size": 14.6, "mean_absolute_difference_in_changes_between_members_as_percent_of_their_mean_size": 36.7}, "rev-vdW-DF2 against r²SCAN+rVV10": {"on_each_member's_sign": {"agree": 10, "disagree": 0}, "on_each_pair's_order": {"agree": 39, "disagree": 2, "too_close_to_tell": 4}, "mean_difference": 0.074, "mean_absolute_difference_as_percent_of_the_mean_size": 14.1, "mean_absolute_difference_in_changes_between_members_as_percent_of_their_mean_size": 33.6}, "RPBE against r²SCAN+rVV10": {"on_each_member's_sign": {"agree": 10, "disagree": 0}, "on_each_pair's_order": {"agree": 38, "disagree": 4, "too_close_to_tell": 3}, "mean_difference": 0.075, "mean_absolute_difference_as_percent_of_the_mean_size": 15.0, "mean_absolute_difference_in_changes_between_members_as_percent_of_their_mean_size": 34.6}}}]}